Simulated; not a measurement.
{"title": "HCl splitting its H–Cl bond, from starts over W and NH, on bare tetragonal W₂N(001), of the β-Mo₂N type (after 1 HCl)", "sort": "an anion's further protonation", "process": "chemical etching, by neutral molecules or atoms in a vacuum, with no ions, light or solvent", "equation": "*NH + HCl(g) → Cl (on 2 W) + *NH–H", "notation": "A star marks an atom that is bound to the rest of the solid, a dot a dangling bond, and (g) one molecule or atom in the gas. A cation is written with every halogen that touches it, shared ones included, and without its other anions, so that isn't its valence.", "surface": "bare tetragonal W₂N(001), of the β-Mo₂N type. The surface had already been through *W + *N + HCl(g) → *W–Cl + *N–H. Each earlier step gave the lowest such product that a search found, whatever its barrier.", "molecules": ["HCl, hydrogen chloride"], "series": [{"series": "A molecule parts over two of the surface's atoms (the etchant: HCl; the proton's relay: none; the earlier steps: 1 × HCl on one anion; the atoms to which its halves are drawn: a cation and NH)", "what_changes": "the surface and its site", "here": "bare tetragonal W₂N(001), of the β-Mo₂N type; W and NH"}, {"series": "A molecule parts over two of the surface's atoms (the etchant: HX; the proton's relay: none; the surface: bare tetragonal W₂N(001), of the β-Mo₂N type; the earlier steps: 1 × HX on one N; the atoms to which its halves are drawn: W and NH)", "what_changes": "the halogen X", "here": "Cl"}], "method": {"slab": "The slab was cut from the bulk crystal, with 4 atomic layers. The lowest 2 are held at the bulk's places. The best arrangements from annealing with the learned potential PET-MAD-S were at most 0.01 eV lower in DFT. For this record DFT relaxed all but the 48 held atoms of the slab's 98 (W₆₄N₃₂HCl), in a periodic cell of 12.10 by 12.10 Å at 90° (1.46 nm²) that is 22.5 Å high.", "dft": "Plane-wave PAW DFT, with a cutoff of 510 eV (around which the plane waves fade out), a 3×3 mesh of k-points centred on Γ, Gaussian smearing of 0.2 eV and a dipole correction. Each gas is one molecule in a box, at the same cutoff. Structures were converged on r²SCAN+rVV10's own forces, to 0.03 eV/Å unless a doubt says otherwise, by our optimiser, in which a learned potential only chooses the next point. Each energy is then a single point with a search for lower electronic states, magnetic ones included. The values in rev-vdW-DF2 and RPBE are such single points on r²SCAN+rVV10's structures, and not those methods' own minima or saddles. RPBE has no dispersion term, so can put a state that dispersion binds, as it does a large adsorbed molecule, far too high.", "search": "Paths were searched with the potential PET-MAD (PET-MAD-S 1.6, learned from r²SCAN without spin), with D3(BJ) added. From 6 choices of reacting atoms it relaxed 112 poses with the bonds half made, tried to climb from 22 of them to saddles, and drove the bonds from 26 other starts, and found 1 path. The choices were of these sorts: over two bonded atoms; over two atoms that aren't bonded. 3 of the lowest paths were then tried in DFT. The record gives one that runs downhill from the gas if there is one, and otherwise the lowest, preferring those without side reactions. Each saddle has a negative curvature in DFT, and was followed down on both sides. A lower path, or another reaction altogether, may exist. Any barrier between the gas and the path's start wasn't searched for in DFT. Beside those counts, a second search from 39 new starts, with another learned potential, offered DFT two further paths. The path that is given came from it. DFT also relaxed another form of the surface before the step, which was built with the same rearrangement as in one of the step's products.", "zero_point_terms": "They are harmonic, from the vibrations of 10 atoms at and around the reacting bonds, with all the others held.", "warnings": "The optimiser's points go through the program's interface for dynamics, which can warn of a trajectory's energy whenever the search jumps to an unrelated structure. A real change of electronic state at a given structure shows against its single point, and is then listed as a doubt."}, "known_errors": ["This sort of step hasn't been checked against measurements. Where 17 saddles from the same search were set against experiments, mostly for small molecules on silicon and metals, r²SCAN+rVV10's energy from the gas was off by 0.38 eV on average (70% of their mean size), and too low in 16. In a related check of 14 measured bonds of H, O, Cl and I atoms to metals, r²SCAN+rVV10 overbound by a mean 12% (28% in the four with a halogen), where RPBE erred by 5%.", "In a random 44 steps with a whole barrier, a harder search from another seed moved that by a mean 0.04 eV (3%), and lowered no highest saddle by over 0.05 eV, but in two it found only a barrier 0.3 or 0.5 eV (5 or 48%) higher. Of eight with a partial or stray path, it lowered one by 1.05 eV (75% of those barriers' mean). Of 11 with no barrier, it gave a saddle in one. ", "Energies are electronic ones, extrapolated to no smearing, with no zero-point, thermal or entropy terms and no spin–orbit coupling. They hold for this slab and coverage, and the slab's size wasn't varied for this case.", "A surface that earlier steps prepared may not be in its lowest form. "], "doubts": ["This ordered crystal is a model of the cubic phase, whose N atoms are disordered.", "Some of these results are doubtful; see the notes after them."], "reacting_bonds": {"mechanism_searched": "The molecule's Cl is drawn towards W, but may end elsewhere. Its H goes to NH.", "site_and_mechanism": "over two bonded atoms", "bonds_to_form": ["N81–H100"], "bonds_to_break": ["Cl99–H100"], "pairs_that_the_search_drew_together": ["W94–Cl99"], "bonds_free_to_break_or_stay": ["W94–N81"]}, "outcome": "One saddle was found on the path. The path's end is barely a minimum, and would hardly last. The lowest product found is another form of Cl (on 2 W) + *NH–H.", "values": [{"quantity": "barrier, for a later part of the step", "definition": "The energy of the saddle less that of the path's start.", "eV": {"r²SCAN+rVV10": 1.58, "rev-vdW-DF2": 1.55, "RPBE": 1.54}, "agreement": "The slab's 2 methods with dispersion span 0.03 eV, or 2% of r²SCAN+rVV10's value.", "zero_point_term_to_add_eV": {"r²SCAN+rVV10": -0.03}}, {"quantity": "saddle's energy from the gas, for a later part of the step", "definition": "The energy of the saddle less that of the reactants apart. It's negative where the saddle lies below the gas's level.", "eV": {"r²SCAN+rVV10": -1.26, "rev-vdW-DF2": -0.93, "RPBE": -0.28}, "agreement": "The slab's 2 methods with dispersion agree on the sign, and span 0.33 eV, or 26% of r²SCAN+rVV10's value. RPBE, without dispersion, has the same sign as r²SCAN+rVV10.", "zero_point_term_to_add_eV": {"r²SCAN+rVV10": 0.05}}, {"quantity": "reverse barrier, for a part of the step", "definition": "The energy of the saddle less that of the path's end.", "eV": {"r²SCAN+rVV10": 0.02, "rev-vdW-DF2": -0.01, "RPBE": 0.01}, "agreement": "The slab's 2 methods with dispersion lie on both sides of zero, and span 0.03 eV.", "zero_point_term_to_add_eV": {"r²SCAN+rVV10": -0.07}}, {"quantity": "reaction energy"}, {"quantity": "reaction energy to the lowest product found"}, {"quantity": "reaction energy, from a lower form of the surface"}], "rate_constants": {"about": "log₁₀ of rates in s⁻¹ over one saddle at one site, by harmonic transition-state theory. Each takes its method's energies, and r²SCAN+rVV10's quantum vibrations of the atoms that the zero-point terms cover, with those under 50 cm⁻¹ raised to that. The spread is that of the methods with dispersion. It isn't the whole error, since tunnelling, other paths, anharmonic motion and the other atoms' entropy are left out. None is given where a barrier is too low for the theory, or from a molecule that the method binds by under 3kT. They haven't been checked against measurements, and aren't rates of growth or etching.", "tables": [{"of": "From the path's start over the saddle. The molecule can desorb instead, so this doesn't rank gases by how readily they react. That saddle is only a later part's, and an earlier one may lie higher.", "rates": [{"celsius": 25, "log10_per_second": {"r²SCAN+rVV10": -13.6, "rev-vdW-DF2": -13.1, "RPBE": -12.9}, "spread_in_decades": 0.5}, {"celsius": 250, "log10_per_second": {"r²SCAN+rVV10": -2.1, "rev-vdW-DF2": -1.8, "RPBE": -1.7}, "spread_in_decades": 0.3}, {"celsius": 600, "log10_per_second": {"r²SCAN+rVV10": 4.0, "rev-vdW-DF2": 4.2, "RPBE": 4.2}, "spread_in_decades": 0.2}]}]}, "notes": ["The path was built on another form of the surface, to which the potential relaxed it. In DFT that lies 0.06 eV below the prepared one, whose place it takes as the reference.", "In rev-vdW-DF2 the atoms' moments differ much from r²SCAN+rVV10's in the surface before the step, the path's start, the saddle and the path's end.", "In RPBE the atoms' moments differ much from r²SCAN+rVV10's in the surface before the step, the path's start, the saddle and the path's end."], "states": {"about": "All of these are r²SCAN+rVV10's, unless a key names another method. An atom's number is its place in the cell, and a bonded neighbour is any atom within about 1.3 times the sum of the covalent radii, which at a saddle can be a mere contact. Energies count from the surface before the step, with any arriving gas far away. An imaginary wavenumber is from DFT's curvature along a direction that the optimiser's model gave, so its size is a lower limit. Stiff vibrations are the harmonic ones above 1300 cm⁻¹, of the atoms around the reacting bonds alone. Atoms' moments are Hirshfeld's. Where a molecule has no bound empty level, its LUMO is a state of its box. A d band's centre is taken from 10 eV below the Fermi level to 5 eV above. The dipole is the whole cell's, and is positive where its positive end is on top.", "in_order": [{"state": "the surface before the step", "is": "a minimum", "lengths_Å": {"W94–N81": 2.17}, "stiff_vibrations_per_cm": [3322], "bonded_neighbours_Å": {"N81": "H98 1.03, W94 2.17, W93 2.18, W80 2.32, W77 2.36", "W94": "N57 2.02, N81 2.17, N82 2.24"}, "bader_charges_e": {"N81": -1.43, "W94": 0.93}, "moments_muB": {"cell": 0.04, "N81": 0.0, "W94": 0.01}, "work_function_eV": 3.93, "d_band_centres_from_the_fermi_level_eV": {"W94": -0.61}, "cell's_moment_by_method_muB": {"r²SCAN+rVV10": 0.0, "rev-vdW-DF2": 0.0, "RPBE": 0.0}, "dipole_e_Å": 0.4}, {"state": "the arriving gas", "is": "a molecule of HCl", "lengths_Å": {"Cl99–H100": 1.28}, "stiff_vibrations_per_cm": [2972], "bonded_neighbours_Å": {"Cl99": "H100 1.28", "H100": "Cl99 1.28"}, "bader_charges_e": {"Cl99": -0.29, "H100": 0.29}, "homo_lumo_gap_eV": {"r²SCAN+rVV10": 7.77}}, {"state": "the path's start", "is": "a minimum", "energy_eV": -2.84, "lengths_Å": {"N81–H100": 2.48, "Cl99–H100": 3.27, "W94–Cl99": 2.56, "W94–N81": 2.15}, "stiff_vibrations_per_cm": [1851, 3369], "bonded_neighbours_Å": {"N81": "H98 1.02, W93 2.15, W94 2.15, W77 2.35, W80 2.35", "W94": "N57 2.07, N81 2.15, N82 2.33, Cl99 2.56", "Cl99": "W94 2.56, W73 2.58", "H100": "W80 1.73"}, "bader_charges_e": {"N81": -1.4, "W94": 1.08, "Cl99": -0.64, "H100": -0.37, "sum over the atoms from the gas": -1.01}, "moments_muB": {"cell": -0.02, "N81": 0.0, "W94": 0.01, "Cl99": 0.0, "H100": 0.0}, "work_function_eV": 4.25, "dipole_e_Å": 0.13, "other_bonds_since_the_reactants": "W73–Cl99 and W80–H100 formed"}, {"state": "the saddle", "is": "a saddle", "energy_eV": -1.26, "lengths_Å": {"N81–H100": 1.19, "Cl99–H100": 3.0, "W94–Cl99": 2.56, "W94–N81": 2.25}, "angles_deg": {"Cl99–H100–N81": 89, "W94–N81–H100": 109}, "imaginary_wavenumber_per_cm": 436, "stiff_vibrations_per_cm": [1447, 1750, 3402], "bonded_neighbours_Å": {"N81": "H98 1.02, H100 1.19, W93 2.24, W94 2.25, W80 2.26", "W94": "N57 2.08, N81 2.25, N82 2.35, Cl99 2.56, W77 2.95", "Cl99": "W94 2.56, W73 2.60", "H100": "N81 1.19, W80 1.92"}, "bader_charges_e": {"N81": -1.24, "W94": 1.0, "Cl99": -0.65, "H100": 0.11, "sum over the atoms from the gas": -0.54}, "moments_muB": {"cell": 0.08, "N81": 0.0, "W94": 0.02, "Cl99": 0.0, "H100": 0.0}, "work_function_eV": 4.05, "dipole_e_Å": 0.3, "other_bonds_since_the_reactants": "W73–Cl99 and W80–H100 formed, and W77–N81 parted"}, {"state": "the path's end", "is": "a minimum", "energy_eV": -1.28, "lengths_Å": {"N81–H100": 1.07, "Cl99–H100": 2.96, "W94–Cl99": 2.56, "W94–N81": 2.3}, "stiff_vibrations_per_cm": [1589, 2765, 3416], "bonded_neighbours_Å": {"N81": "H98 1.02, H100 1.07, W93 2.27, W94 2.30, W80 2.34", "W94": "N57 2.08, N81 2.30, N82 2.37, Cl99 2.56, W77 2.99", "Cl99": "W94 2.56, W73 2.59", "H100": "N81 1.07"}, "bader_charges_e": {"N81": -1.28, "W94": 0.98, "Cl99": -0.65, "H100": 0.27, "sum over the atoms from the gas": -0.38}, "moments_muB": {"cell": 0.08, "N81": 0.0, "W94": 0.02, "Cl99": 0.0, "H100": 0.0}, "work_function_eV": 3.99, "dipole_e_Å": 0.35, "other_bonds_since_the_reactants": "W73–Cl99 formed, and W77–N81 parted"}]}, "structures": {"about": "Positions in Å of the reacting groups and the atoms that hold them, with the vacuum along +z. The minima and saddles are r²SCAN+rVV10's. The slab is periodic in its plane, so two bonded atoms may be printed a cell apart.", "the path's start": "N57 1.53 1.53 10.11; W73 4.42 1.52 12.00; W77 -1.42 1.49 11.96; W80 1.50 -1.56 12.06; N81 0.01 -0.03 13.03; N82 2.99 3.06 12.07; W93 -1.44 -1.34 12.15; W94 1.43 1.34 12.16; H98 0.04 -0.06 14.06; Cl99 3.04 1.12 14.14; H100 1.60 -1.78 13.77", "the saddle": "N57 1.53 1.52 10.13; W73 4.42 1.52 12.00; W77 -1.52 1.56 11.83; W80 1.51 -1.54 11.89; N81 0.25 -0.29 13.29; N82 2.98 3.05 12.09; W93 -1.42 -1.28 12.17; W94 1.40 1.31 12.19; H98 0.02 -0.01 14.25; Cl99 3.03 1.07 14.15; H100 1.01 -1.11 13.69", "the path's end": "N57 1.52 1.52 10.14; W73 4.43 1.52 12.00; W77 -1.54 1.58 11.81; W80 1.52 -1.54 11.83; N81 0.27 -0.32 13.39; N82 2.98 3.05 12.10; W93 -1.40 -1.28 12.18; W94 1.41 1.28 12.20; H98 -0.12 0.12 14.23; Cl99 3.05 1.05 14.14; H100 0.92 -1.00 13.88"}, "notes_on_the_results": {"doubts": ["At the path's start Cl99–H100 parted already. No saddle was located for that, and one may lie higher.", "Another proposed path, which might be lower, came to nothing in DFT. A fragment took another site first.", "One of the potential's lowest adsorbed complexes reacted as DFT relaxed it, by this step or another, so there may be a way with no barrier.", "The program warned of the electronic state or energy of the path's start (changed order)."]}, "run_times": ["search for the lowest product with the learned potential PET-MAD and D3(BJ) (98 atoms): 265 s on 16 vCPUs (Intel Xeon).", "r²SCAN+rVV10 relaxation, with the learned potential PET-MAD choosing the steps (96 atoms): 339 s on 16 vCPUs (AMD EPYC 9755).", "r²SCAN+rVV10 single point, with a search for lower electronic states (96 atoms): 6,359 s on 16 vCPUs (Intel Xeon).", "r²SCAN+rVV10 relaxation of a molecule in the DFT code, with the learned potential PET-MAD choosing the steps (2 atoms): 11 s on 8 vCPUs (AMD EPYC).", "r²SCAN+rVV10 single point of a molecule in the DFT code, with a search for lower electronic states (2 atoms): 14 s on 8 vCPUs (AMD EPYC).", "r²SCAN+rVV10 relaxation, with the learned potential PET-MAD choosing the steps, 8 runs (98 to 100 atoms): 1,693 to 7,448 s each on 32 vCPUs (AMD EPYC, AMD EPYC 9755, Intel Xeon).", "r²SCAN+rVV10 single point, with a search for lower electronic states, 11 runs (98 to 100 atoms): 1,250 to 6,663 s each on 32 vCPUs (AMD EPYC, AMD EPYC 9755, Intel Xeon, Intel Xeon 6975P-C).", "relaxations with the learned potential PET-MAD and D3(BJ) (98 atoms): 233 s on 8 vCPUs (AMD EPYC).", "search for the step's paths with the learned potential PET-MAD and D3(BJ) (100 atoms): 4,062 s on 16 vCPUs (Intel Xeon).", "starts for a second search with the learned potential PET-MAD and D3(BJ) (100 atoms): 317 s on 8 vCPUs (AMD EPYC).", "searches for saddles and their ends with a learned potential, and not DFT (100 atoms): 135 s on one shared H100.", "single points on a second search's paths with the learned potential PET-MAD and D3(BJ) (100 atoms): 169 s on 4 vCPUs (AMD EPYC).", "r²SCAN+rVV10 search for saddles and their ends in the DFT code, with the learned potential PET-MAD choosing the steps (100 atoms): 23,779 s on 32 vCPUs (AMD EPYC).", "rev-vdW-DF2 single point, with a search for lower electronic states, 3 runs (98 to 100 atoms): 381 to 547 s each on 32 vCPUs (AMD EPYC 9755).", "RPBE single point, with a search for lower electronic states, 3 runs (98 to 100 atoms): 547 to 688 s each on 32 vCPUs (AMD EPYC 9755, Intel Xeon 6975P-C).", "rev-vdW-DF2 single point of a molecule in the DFT code, with a search for lower electronic states (2 atoms): 8 s on 8 vCPUs (AMD EPYC).", "RPBE single point of a molecule in the DFT code, with a search for lower electronic states (2 atoms): 5 s on 8 vCPUs (AMD EPYC).", "rev-vdW-DF2 single points on 3 structures in the DFT code, with a search for lower electronic states (100 atoms): 1,011 s on 32 vCPUs (Intel Xeon 6975P-C).", "RPBE single points on 3 structures in the DFT code, with a search for lower electronic states (100 atoms): 1,963 s on 32 vCPUs (Intel Xeon Platinum 8488C).", "r²SCAN+rVV10 force constants by finite differences in the DFT code, 4 runs (98 to 100 atoms): 4,723 to 7,892 s each on 32 vCPUs (AMD EPYC 9755, Intel Xeon 6975P-C, Intel Xeon Platinum 8488C).", "r²SCAN+rVV10 force constants by finite differences in the DFT code (2 atoms): 21 s on 8 vCPUs (AMD EPYC)."]}